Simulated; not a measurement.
{"material": "amorphous Hf₀.₆Si₀.₄O₂ on GaN", "family": "amorphous insulators on GaN and silicon carbide", "design": {"channel": "GaN", "host": "Hf", "guest": "Si", "share": 0.4, "nitrogen": 0}, "what": "one cell of amorphous Hf₀.₆Si₀.₄O₂", "formula": "Hf21O70Si14", "method": "Quenched from the melt with the learned potential PET-MAD, which also gave the vibrations, and relaxed with its cell in r²SCAN (our DFT code). The gap with vibrations is from one snapshot, so its difference from the gap at rest is noisy. A gap is at Γ. It passes over one filled level for every 20 anions, and up to as many empty ones that are spread over fewer than ten atoms. The optical permittivity is from r²SCAN in VASP.", "check_against_measurements": {"summary": "Barriers for holes were compared with 18 photoemission values from three groups, mostly of simple oxides on GaN. A change of insulator within one group's values was 0.63 eV off, against 1.03 eV for predicting no change, but among the metal oxides alone it was hardly better than predicting no change. Barriers for electrons failed the same check (1.6 eV off, no better than no change), and oxynitrides, the interface's own dipole and the other properties are unchecked.", "properties": {"barrier for holes": {"bar": "missed, with an error in a change of 0.63 eV, where 0.5 was allowed and predicting no change gives 1.03", "least_change_taken_as_resolved": "0.65 eV"}}, "failed": {"barrier for electrons": "an error in a change of 1.63 eV, against a bar of 0.50 and 1.60 for predicting no change"}}, "known_limit": "Against 12 measured cases on GaN and SiC, ten of this method's conduction edges were within about 0.8 eV, as often high as low. MgO's was about 3 eV too low, and that of an oxide of Al and Ti 1.5 eV too high. So a change in the barrier for electrons between insulators was no better than predicting none.", "caveats": ["By our own rule, a cell is partly crystallised if its cations' strongest Bragg peak is over half a perfect crystal's. Glassy ones have 0.15 to 0.4 of it, and some lie between.", "The hybrid's gaps of these glasses can miss those of real films by about 2 eV either way. Silica's is 9.9 eV against a measured 8.9 (Afanas'ev and Stesmans, 2000), and MgO's barriers on GaN are 2.3 eV for holes and 0.1 for electrons, against a measured 1.2 and 2.8 (Supardan and colleagues, 2019)."], "quench_ps": 13.8, "partly_crystallised": false, "density_g_cm3": 6.042, "optical_permittivity_zz": 3.193, "gap_ev": {"r2scan": 5.042, "hse06": 6.182, "dielectric_dependent_pbe0": 7.584, "dielectric_dependent_pbe0_with_vibrations": 7.443}, "cations": {"Hf": {"anions_around": 6.143, "median_bond_angstrom": 2.113}, "Si": {"anions_around": 4.0, "median_bond_angstrom": 1.627}}, "largest_force_left_ev_angstrom": 0.032, "structure_from_learned_potential": {"lattice_angstrom": [[11.315, 0.0, 0.0], [0.0, 11.315, 0.0], [0.0, 0.0, 11.315]], "sites_fractional": [["Hf", 0.1609, 0.2907, 0.6243], ["O", 0.9059, 0.8597, 0.7208], ["Hf", 0.2777, 0.8157, 0.0347], ["Si", 0.0299, 0.3271, 0.8722], ["Hf", 0.748, 0.67, 0.4292], ["O", 0.3534, 0.183, 0.5301], ["O", 0.0964, 0.208, 0.9145], ["Si", 0.8526, 0.7639, 0.8137], ["Si", 0.1603, 0.9555, 0.3948], ["O", 0.6127, 0.6448, 0.5504], ["Si", 0.0334, 0.693, 0.1493], ["O", 0.5726, 0.3288, 0.1913], ["O", 0.5256, 0.1741, 0.6919], ["O", 0.714, 0.1463, 0.8062], ["O", 0.4886, 0.554, 0.2292], ["O", 0.0944, 0.2514, 0.1976], ["O", 0.6277, 0.7056, 0.0445], ["Hf", 0.3834, 0.0725, 0.1032], ["O", 0.1107, 0.6166, 0.2499], ["O", 0.2403, 0.9848, 0.0147], ["O", 0.3413, 0.6931, 0.1532], ["Hf", 0.1995, 0.2864, 0.0658], ["O", 0.6889, 0.7284, 0.2719], ["Hf", 0.6209, 0.59, 0.9004], ["Hf", 0.2958, 0.2035, 0.3611], ["O", 0.5413, 0.1301, 0.0524], ["Si", 0.4183, 0.9457, 0.3961], ["O", 0.4345, 0.8918, 0.1101], ["O", 0.2556, 0.4463, 0.0994], ["O", 0.7443, 0.3139, 0.624], ["O", 0.7721, 0.497, 0.9212], ["O", 0.0468, 0.0165, 0.4633], ["O", 0.9225, 0.6096, 0.1003], ["O", 0.9739, 0.3457, 0.586], ["Hf", 0.9533, 0.5032, 0.6801], ["O", 0.7135, 0.0006, 0.3569], ["O", 0.4704, 0.4598, 0.5214], ["Si", 0.3361, 0.4718, 0.4757], ["Hf", 0.7238, 0.3179, 0.8272], ["O", 0.7134, 0.1711, 0.2105], ["O", 0.0649, 0.6016, 0.5963], ["O", 0.3243, 0.2215, 0.1845], ["Hf", 0.5117, 0.7479, 0.1919], ["Hf", 0.8663, 0.4512, 0.0659], ["O", 0.5202, 0.9714, 0.4936], ["Hf", 0.5914, 0.785, 0.665], ["O", 0.1188, 0.1216, 0.6918], ["O", 0.4985, 0.6526, 0.7842], ["Hf", 0.0133, 0.9905, 0.6406], ["O", 0.2486, 0.663, 0.7426], ["O", 0.9196, 0.675, 0.4139], ["O", 0.9035, 0.127, 0.621], ["O", 0.4575, 0.8215, 0.3393], ["Si", 0.6636, 0.9721, 0.4843], ["Si", 0.774, 0.0377, 0.2344], ["O", 0.2893, 0.9485, 0.4604], ["O", 0.2737, 0.5939, 0.4186], ["O", 0.357, 0.7944, 0.888], ["O", 0.9541, 0.6549, 0.7974], ["O", 0.7126, 0.4887, 0.171], ["Si", 0.3734, 0.7264, 0.7642], ["O", 0.1391, 0.829, 0.3369], ["O", 0.7189, 0.2885, 0.0097], ["O", 0.8913, 0.3585, 0.2182], ["Si", 0.5706, 0.4711, 0.146], ["Hf", 0.0989, 0.7482, 0.7242], ["O", 0.8516, 0.2437, 0.4207], ["O", 0.3128, 0.1793, 0.9705], ["O", 0.9486, 0.7997, 0.1922], ["O", 0.8977, 0.3318, 0.8158], ["O", 0.736, 0.9443, 0.1357], ["Hf", 0.0187, 0.1718, 0.3269], ["O", 0.0932, 0.8225, 0.5665], ["Hf", 0.749, 0.3472, 0.3042], ["Hf", 0.7925, 0.7809, 0.1121], ["O", 0.418, 0.8009, 0.6518], ["Hf", 0.2203, 0.0775, 0.8418], ["O", 0.4135, 0.0569, 0.3015], ["Hf", 0.2874, 0.5453, 0.2338], ["O", 0.6106, 0.9443, 0.7379], ["O", 0.8493, 0.8032, 0.9488], ["O", 0.8052, 0.5475, 0.6107], ["Si", 0.863, 0.2512, 0.5675], ["O", 0.3499, 0.033, 0.7335], ["O", 0.248, 0.4295, 0.5758], ["Si", 0.6357, 0.0806, 0.708], ["O", 0.3253, 0.3902, 0.352], ["O", 0.1393, 0.2445, 0.4463], ["O", 0.7087, 0.8394, 0.5211], ["O", 0.9111, 0.062, 0.2446], ["O", 0.1227, 0.7313, 0.0452], ["O", 0.7188, 0.7145, 0.7841], ["O", 0.2967, 0.2457, 0.7399], ["Hf", 0.634, 0.4711, 0.5881], ["O", 0.1753, 0.0661, 0.3003], ["O", 0.5341, 0.4804, 0.01], ["Hf", 0.0923, 0.6875, 0.434], ["O", 0.6133, 0.4446, 0.7656], ["O", 0.6971, 0.0749, 0.5759], ["O", 0.7117, 0.4787, 0.4126], ["Si", 0.6308, 0.2237, 0.1016], ["O", 0.025, 0.3963, 0.9983], ["O", 0.125, 0.9153, 0.7857], ["Si", 0.3859, 0.156, 0.6692], ["O", 0.0992, 0.3977, 0.7686]]}, "structure_after_r2scan": {"lattice_angstrom": [[11.379, 0.403, -0.004], [0.403, 11.341, 0.086], [-0.004, 0.086, 11.219]], "sites_fractional": [["Hf", 0.1557, 0.2849, 0.6156], ["O", 0.9085, 0.8611, 0.7267], ["Hf", 0.2701, 0.8199, 0.0374], ["Si", 0.0286, 0.3196, 0.8744], ["Hf", 0.7531, 0.6651, 0.4372], ["O", 0.3272, 0.1828, 0.5258], ["O", 0.1105, 0.2072, 0.9216], ["Si", 0.8501, 0.7657, 0.8141], ["Si", 0.1604, 0.9624, 0.3933], ["O", 0.6038, 0.6476, 0.5497], ["Si", 0.0332, 0.6944, 0.1451], ["O", 0.5701, 0.3288, 0.1907], ["O", 0.5154, 0.1719, 0.6696], ["O", 0.6953, 0.1479, 0.8037], ["O", 0.4909, 0.551, 0.2297], ["O", 0.1241, 0.2704, 0.2049], ["O", 0.6312, 0.7046, 0.0471], ["Hf", 0.3916, 0.0651, 0.1019], ["O", 0.1141, 0.6199, 0.2479], ["O", 0.2355, 0.9909, 0.0235], ["O", 0.3382, 0.6962, 0.1574], ["Hf", 0.2162, 0.2935, 0.0584], ["O", 0.6905, 0.7242, 0.2737], ["Hf", 0.63, 0.595, 0.9002], ["Hf", 0.2809, 0.2089, 0.3459], ["O", 0.5494, 0.1192, 0.0649], ["Si", 0.4187, 0.9426, 0.3964], ["O", 0.4349, 0.8838, 0.106], ["O", 0.2658, 0.4522, 0.0927], ["O", 0.7419, 0.3185, 0.6268], ["O", 0.7825, 0.491, 0.9257], ["O", 0.0512, 0.0273, 0.4683], ["O", 0.9271, 0.6076, 0.1051], ["O", 0.9674, 0.3468, 0.5893], ["Hf", 0.9557, 0.5126, 0.6733], ["O", 0.7393, 0.9885, 0.3631], ["O", 0.4636, 0.4579, 0.5266], ["Si", 0.3292, 0.4689, 0.4787], ["Hf", 0.7254, 0.3124, 0.8309], ["O", 0.7136, 0.169, 0.2221], ["O", 0.0673, 0.6056, 0.5964], ["O", 0.3399, 0.2242, 0.1766], ["Hf", 0.5109, 0.7396, 0.1942], ["Hf", 0.8756, 0.4528, 0.0721], ["O", 0.5279, 0.9671, 0.4857], ["Hf", 0.5844, 0.789, 0.664], ["O", 0.1151, 0.1234, 0.6955], ["O", 0.5005, 0.6672, 0.7917], ["Hf", 0.0157, 0.9944, 0.6438], ["O", 0.2536, 0.665, 0.7426], ["O", 0.922, 0.6751, 0.4119], ["O", 0.8976, 0.1298, 0.6307], ["O", 0.4583, 0.8163, 0.3415], ["Si", 0.6721, 0.9653, 0.484], ["Si", 0.7884, 0.0363, 0.2386], ["O", 0.2898, 0.9478, 0.4594], ["O", 0.2691, 0.5954, 0.4203], ["O", 0.343, 0.8066, 0.8849], ["O", 0.9533, 0.6519, 0.7979], ["O", 0.7147, 0.4783, 0.1704], ["Si", 0.3692, 0.7351, 0.7636], ["O", 0.1374, 0.837, 0.3382], ["O", 0.7102, 0.2785, 0.0105], ["O", 0.8969, 0.3377, 0.2205], ["Si", 0.5728, 0.4683, 0.1425], ["Hf", 0.0958, 0.7473, 0.728], ["O", 0.852, 0.244, 0.4243], ["O", 0.3265, 0.1707, 0.9642], ["O", 0.9447, 0.8005, 0.1913], ["O", 0.8975, 0.2981, 0.8334], ["O", 0.7446, 0.9516, 0.1378], ["Hf", 0.0137, 0.1921, 0.3121], ["O", 0.0889, 0.8233, 0.5689], ["Hf", 0.7458, 0.3422, 0.3043], ["Hf", 0.7876, 0.7833, 0.1172], ["O", 0.4107, 0.8065, 0.6482], ["Hf", 0.2239, 0.0724, 0.843], ["O", 0.4077, 0.0527, 0.2992], ["Hf", 0.2895, 0.5458, 0.2313], ["O", 0.6037, 0.9457, 0.7369], ["O", 0.8422, 0.7993, 0.951], ["O", 0.8056, 0.5542, 0.5976], ["Si", 0.8628, 0.2552, 0.5713], ["O", 0.3518, 0.0299, 0.7289], ["O", 0.2388, 0.4246, 0.5737], ["Si", 0.6283, 0.0799, 0.703], ["O", 0.3237, 0.391, 0.3521], ["O", 0.1238, 0.2545, 0.4372], ["O", 0.7139, 0.8302, 0.5272], ["O", 0.9216, 0.0682, 0.24], ["O", 0.1198, 0.7346, 0.0404], ["O", 0.721, 0.7167, 0.7813], ["O", 0.2889, 0.2423, 0.7392], ["Hf", 0.6267, 0.4753, 0.5865], ["O", 0.1713, 0.0707, 0.2948], ["O", 0.5398, 0.4881, 0.0059], ["Hf", 0.093, 0.695, 0.4327], ["O", 0.6219, 0.456, 0.7682], ["O", 0.6988, 0.067, 0.5753], ["O", 0.7065, 0.4733, 0.4128], ["Si", 0.6299, 0.2168, 0.1068], ["O", 0.0296, 0.3956, 0.9974], ["O", 0.1259, 0.9134, 0.7865], ["Si", 0.3773, 0.153, 0.6623], ["O", 0.085, 0.3942, 0.7673]]}, "run_times": ["r²SCAN and HSE06 on the channel's crystal in our DFT code (4 atoms): 11 s on 16 vCPUs (Intel Xeon).", "melt, quench and vibrations of the glass with PET-MAD, 6 runs (105 atoms): 1,187 to 1,259 s each on 4 vCPUs (Intel Xeon).", "r²SCAN relaxation of the glass in our DFT code, 6 runs (105 atoms): 178 to 429 s each on 16 vCPUs (AMD EPYC, Intel Xeon).", "levels of the glass in our DFT code, once with HSE06 and twice with dielectric-dependent PBE0, 6 runs (105 atoms): 356 to 573 s each on 16 vCPUs (AMD EPYC, Intel Xeon).", "melt and quench of the insulator on the channel with PET-MAD, 10 runs (288 atoms): 1,500 to 2,247 s each on 16 vCPUs (AMD EPYC).", "r²SCAN relaxation of the stack in our DFT code, 10 runs (378 atoms): 423 to 1,807 s each on 16 vCPUs (AMD EPYC, Intel Xeon)."]}